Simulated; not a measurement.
{"material": "I4/mcm Mo₅Si₃(101) on Im-3m K(110)", "family": "joints between two conductors", "design": {"substrate": "K", "film": "Mo5Si3", "fit": 1}, "method": "One abrupt interface between two stoichiometric slabs in vacuum, at 0 K, with the film strained to the substrate. Indices are on the axes of each space group's standard setting. Each crystal was relaxed beforehand in r²SCAN+rVV10 in VASP. The learned potential PET-MAD ranked its faces and endings, and with D3 chose the arrangement, and but for magnetic metals and some other magnets set the film's thinning and inner displacements and each slab's far face, which DFT holds as they are. r²SCAN+rVV10 in our DFT code (PAW, 480 eV, dipole correction) relaxed up to 6 Å on each side of the interface, and the same atoms of each slab alone, for up to three pairs of endings. The values are those of the pair with the highest work of separation less the cost of its two cuts, which is the potential's less what the bare slabs gain in DFT.", "check_against_measurements": {"summary": "The works were compared with published values for 30 pairs. The 6 pairs of solid elements, whose values rest on estimated surface energies, were 0.27 J/m² off (root mean square), but the 24 of a metal on a carbide, nitride or boride, mostly measured as liquid drops and then raised by 28% (the median by which the solid metals' calculated surface energies exceed their liquids' measured surface tensions), were 1.3 J/m² too high on average, and their differences hardly beat predicting none (1.15 against 1.26 J/m²). The work functions of 41 faces, nearly all of elements, were 0.31 eV off, and 0.11 eV too low on average. Works between other compounds, and the distance, are unchecked. About a fifth of the library was added after this comparison: most of its magnets, ordered alloys and semimetals, every crystal of over 24 atoms, and those with Pr, Nd or a noble gas.", "properties": {"work of separation": {"bar": "missed, with an error in a change of 1.18 J/m², against a bar of 0.45 and 1.44 for predicting no change", "least_change_taken_as_resolved": "1.45 J/m²"}, "contact potential": {"bar": "missed, with an error in a change of 0.41 eV, against a bar of 0.30 and 0.82 for predicting no change", "least_change_taken_as_resolved": "0.45 eV"}}}, "warnings": ["Nothing tests how far the two crystals would react in time, or whether this interface could be grown. Other faces, endings or oxygen contents can give very different values."], "caution": "Some of these results are doubtful; see the notes after them.", "substrate": {"formula": "K", "space_group": "Im-3m", "lattice_lengths_A": [5.304, 5.304, 5.304], "face": "(110)", "cells_in_the_ending": 1, "outer_planes_before_relaxing": "K, K at 3.8 Å", "bare_work_function_eV": 2.41}, "film": {"formula": "Mo5Si3", "space_group": "I4/mcm", "lattice_lengths_A": [9.634, 9.634, 4.892], "face": "(101)", "cells_in_the_ending": 1, "outer_planes_before_relaxing": "Mo, MoSi at 0.5 Å, Mo₂Si at 0.8 Å, Si at 1.1 Å", "on_the_relaxed_bare_face": "each element's outermost atom lies at a depth of 0.0 Å for Mo and 0.2 Å for Si", "note": "The lattice lengths are the unstrained crystal's, and the bare levels the strained film's.", "bare_work_function_eV": 4.47}, "fit": "3 cells of Mo₅Si₃(101) on 8 of K(110), with [10-1] along [001], in 159.1 Å² and 176 atoms; the film is strained by +3.8% and −1.8% in the plane and −0.4% along its normal", "values": {"work_of_separation_J_per_m2": 1.1, "shortest_distance_across_A": 3.17, "contact_potential_eV": 2.06}, "standard_errors": {}, "definitions": {"work_of_separation_J_per_m2": "The energy to part the interface into two relaxed slabs, with the film still strained.", "shortest_distance_across_A": "The shortest distance between an atom of the substrate and one of the film.", "contact_potential_eV": "The film's work function less the substrate's, on the bare faces that join."}, "search": ["the learned potential PET-MAD, with D3's dispersion, relaxed 30 placings of 3 pairs of endings, and has a work of separation of 1.04 J/m² for this one", "Mo₅Si₃ ends, before relaxing and in one cell of its face, in Mo, MoSi at 0.5 Å, Mo₂Si at 0.8 Å, Si at 1.1 Å"], "other_endings": ["in the same DFT with Mo₅Si₃ ending in MoSi, Mo₂Si at 0.4 Å, Si at 0.7 Å, Mo at 1.1 Å, which ranks 0.08 J/m² behind: contact potential +2.07 eV and work of separation 1.13 J/m², with a bare work function of 4.47 eV for Mo₅Si₃ and Si–K nearest across (its joined cell's furthest atom, of K, moved 1.83 Å; less sure, for a rearranged joined cell and a slab that may have changed form)", "in the same DFT with Mo₅Si₃ ending in Mo, Mo at 0.7 Å, MoSi at 1.2 Å, Mo₂Si at 1.5 Å, which ranks 0.15 J/m² behind: contact potential +1.85 eV and work of separation 1.06 J/m², with a bare work function of 4.26 eV for Mo₅Si₃ and Si–K nearest across (its joined cell's furthest atom, of K, moved 2.73 Å; less sure, for a rearranged joined cell)"], "bonding": "shortest distance across 3.17 Å (Si–K, the film's atom first); contacts within 1.17 times their covalent radii and 0.7 Å of both atoms' shortest: Si–K 9.4 per nm² at 3.17–3.67 Å, Mo–K 13.8 per nm² at 3.47–3.99 Å", "structure": {"cell_A": [[-6.125, -8.661, 0.0], [9.187, -12.992, 0.0], [0.0, 0.0, 40.32]], "symbols": "K K K K K K K K K K K K K K K K K K K K K K K K K K K K K K K K Mo Si Mo Mo Si Mo Si Mo Mo Si Mo Mo Si Mo Si Mo Mo Si Mo Mo Si Mo Si Mo Mo Si Mo Mo Si Mo Si Mo Mo Si Mo Mo Si Mo Si Mo Mo Si Mo Mo Si Mo Si Mo Mo Si Mo Mo Si Mo Si Mo Mo Si Mo Mo Si Mo Si Mo Mo Si Mo Mo Si Mo Si Mo Mo Si Mo Mo Si Mo Si Mo Mo Si Mo Mo Si Mo Si Mo Mo Si Mo Mo Si Mo Si Mo Mo Si Mo Mo Si Mo Si Mo Mo Si Mo Mo Si Mo Si Mo Mo Si Mo Mo Si Mo Si Mo Mo Si Mo Mo Si Mo Si Mo Mo Si Mo Mo Si Mo Si Mo Mo Si Mo Mo Si Mo Si Mo", "substrate_atoms": 32, "positions_from_the_learned_potential_A": [[3.06, -15.16, 7.42], [1.53, -17.32, 11.16], [2.99, -15.06, 15.27], [1.6, -17.97, 18.85], [1.53, -10.83, 7.42], [0.0, -12.99, 11.16], [1.64, -10.74, 14.69], [-1.24, -14.9, 19.19], [0.0, -6.5, 7.42], [-1.53, -8.66, 11.16], [-0.03, -6.53, 14.97], [-1.76, -7.93, 19.15], [-1.53, -2.17, 7.42], [-3.06, -4.33, 11.16], [-1.45, -2.14, 14.85], [5.81, -17.26, 18.41], [6.13, -10.83, 7.42], [4.59, -12.99, 11.16], [6.15, -10.93, 14.94], [5.7, -13.35, 19.14], [-1.53, -15.16, 7.42], [3.06, -8.66, 11.16], [4.63, -6.65, 14.81], [1.26, -11.25, 18.9], [-3.06, -10.83, 7.42], [1.53, -4.33, 11.16], [-2.87, -10.96, 15.31], [0.66, -4.18, 18.83], [-4.59, -6.5, 7.42], [3.06, -21.65, 11.16], [4.59, -19.48, 14.72], [-5.59, -8.55, 18.5], [2.76, -18.37, 32.9], [5.92, -15.05, 32.67], [-4.72, -8.21, 32.39], [-0.78, -1.65, 32.53], [-3.89, -5.83, 32.63], [-1.88, -4.27, 32.13], [-0.11, -6.23, 32.26], [4.15, -16.59, 31.69], [-2.19, -7.21, 31.14], [2.04, -17.64, 30.58], [3.81, -19.53, 30.42], [-0.3, -0.65, 30.37], [-3.36, -5.02, 30.29], [6.66, -15.55, 30.15], [-3.87, -8.66, 29.94], [-0.83, -5.32, 29.54], [3.97, -16.74, 28.91], [-1.14, -7.63, 28.52], [-3.48, -6.56, 28.26], [-5.79, -8.43, 28.15], [-2.72, -4.12, 28.13], [-0.66, -2.57, 28.05], [3.2, -18.85, 27.79], [5.31, -14.84, 27.39], [-0.93, -5.47, 26.75], [3.22, -15.9, 26.35], [5.04, -17.76, 26.1], [-5.14, -7.55, 25.99], [-2.09, -3.22, 25.99], [-0.3, -7.98, 25.87], [-2.64, -6.9, 25.61], [2.46, -18.01, 25.23], [5.2, -14.99, 24.61], [0.09, -5.89, 24.2], [-2.27, -4.78, 23.93], [-4.51, -6.66, 23.77], [-1.45, -2.31, 23.83], [2.61, -15.23, 23.72], [4.4, -17.12, 23.57], [-1.59, -7.35, 23.01], [2.29, -18.16, 22.47], [-3.69, -8.33, 21.96], [6.27, -16.04, 21.96], [5.13, -18.68, 21.56], [-0.88, -1.5, 21.46], [2.96, -20.72, 21.76], [-1.51, -5.29, 21.41], [3.74, -16.39, 21.23], [0.72, -3.94, 32.9], [-2.25, -9.28, 32.67], [2.43, -6.77, 32.39], [0.24, -8.87, 32.53], [-2.86, -13.05, 32.63], [-0.86, -11.48, 32.13], [0.91, -13.44, 32.26], [-4.02, -10.81, 31.69], [-1.17, -14.42, 31.14], [-0.0, -3.2, 30.58], [1.77, -5.09, 30.42], [0.73, -7.87, 30.37], [-2.34, -12.24, 30.29], [-1.5, -9.78, 30.15], [3.27, -7.22, 29.94], [0.19, -12.54, 29.54], [-4.2, -10.97, 28.91], [-0.12, -14.85, 28.52], [-2.46, -13.78, 28.26], [1.36, -6.99, 28.15], [-1.7, -11.34, 28.13], [0.36, -9.78, 28.05], [1.16, -4.41, 27.79], [-2.86, -9.07, 27.39], [0.09, -12.69, 26.75], [-4.95, -10.13, 26.35], [-3.13, -11.98, 26.1], [2.0, -6.11, 25.99], [-1.07, -10.43, 26.0], [0.72, -15.2, 25.87], [-1.62, -14.12, 25.62], [0.41, -3.57, 25.23], [-2.97, -9.21, 24.61], [1.12, -13.1, 24.2], [-1.25, -11.99, 23.96], [2.64, -5.2, 23.79], [-0.43, -9.53, 23.85], [-5.56, -9.46, 23.72], [-3.77, -11.34, 23.57], [-0.56, -14.57, 23.04], [0.24, -3.74, 22.47], [3.46, -6.9, 22.04], [-1.89, -10.27, 21.98], [-3.02, -12.91, 21.61], [0.18, -8.73, 21.52], [0.95, -6.3, 21.74], [-0.5, -12.51, 21.46], [-4.44, -10.61, 21.25], [1.74, -11.15, 32.9], [4.9, -7.84, 32.67], [3.45, -13.99, 32.39], [1.26, -16.09, 32.53], [4.28, -11.61, 32.63], [6.28, -10.04, 32.13], [8.05, -12.0, 32.26], [3.13, -9.37, 31.69], [5.98, -12.98, 31.14], [1.02, -10.42, 30.58], [2.79, -12.31, 30.42], [1.75, -15.09, 30.37], [4.81, -10.79, 30.29], [5.64, -8.33, 30.15], [4.3, -14.43, 29.94], [7.34, -11.1, 29.54], [2.95, -9.52, 28.91], [7.03, -13.41, 28.52], [4.69, -12.34, 28.26], [2.38, -14.2, 28.15], [5.45, -9.89, 28.13], [1.38, -17.0, 28.05], [2.18, -11.63, 27.79], [4.29, -7.62, 27.39], [7.24, -11.25, 26.75], [2.2, -8.68, 26.35], [4.02, -10.54, 26.11], [3.03, -13.33, 25.99], [6.08, -8.99, 26.0], [7.86, -13.76, 25.86], [5.53, -12.68, 25.61], [1.43, -10.79, 25.24], [4.18, -7.77, 24.62], [2.14, -20.32, 24.2], [5.9, -10.55, 23.95], [3.66, -12.42, 23.79], [0.6, -16.75, 23.85], [1.59, -8.01, 23.73], [3.38, -9.89, 23.58], [6.58, -13.12, 23.02], [1.27, -10.95, 22.49], [4.47, -14.12, 22.03], [5.26, -8.82, 21.98], [4.11, -11.46, 21.61], [1.16, -15.91, 21.5], [1.98, -13.5, 21.74], [6.64, -11.06, 21.44], [2.72, -9.16, 21.26]], "relaxed_positions_A": [[3.06, -15.16, 7.42], [1.53, -17.32, 11.16], [3.0, -15.08, 15.31], [1.52, -17.97, 18.88], [1.53, -10.83, 7.42], [0.0, -12.99, 11.16], [1.62, -10.77, 14.68], [-1.16, -14.96, 19.19], [0.0, -6.5, 7.42], [-1.53, -8.66, 11.16], [-0.02, -6.57, 14.93], [-1.74, -7.96, 19.17], [-1.53, -2.17, 7.42], [-3.06, -4.33, 11.16], [-1.44, -2.16, 14.79], [5.88, -17.27, 18.41], [6.13, -10.83, 7.42], [4.59, -12.99, 11.16], [6.13, -10.91, 14.95], [5.77, -13.4, 19.14], [-1.53, -15.16, 7.42], [3.06, -8.66, 11.16], [4.6, -6.59, 14.8], [1.13, -11.2, 18.86], [-3.06, -10.83, 7.42], [1.53, -4.33, 11.16], [-2.88, -10.92, 15.34], [0.68, -4.26, 18.77], [-4.59, -6.5, 7.42], [3.06, -21.65, 11.16], [4.61, -19.49, 14.7], [-5.53, -8.55, 18.5], [2.75, -18.37, 32.93], [5.91, -15.05, 32.71], [-4.73, -8.21, 32.43], [-0.79, -1.65, 32.56], [-3.9, -5.83, 32.67], [-1.89, -4.26, 32.16], [-0.12, -6.22, 32.29], [4.14, -16.59, 31.72], [-2.2, -7.2, 31.17], [2.03, -17.64, 30.61], [3.8, -19.52, 30.46], [-0.3, -0.65, 30.4], [-3.37, -5.02, 30.32], [6.66, -15.55, 30.18], [-3.88, -8.66, 29.97], [-0.84, -5.32, 29.57], [3.96, -16.74, 28.94], [-1.15, -7.63, 28.55], [-3.49, -6.56, 28.29], [-5.8, -8.43, 28.18], [-2.73, -4.12, 28.16], [-0.67, -2.56, 28.08], [3.19, -18.85, 27.82], [5.3, -14.84, 27.42], [-0.94, -5.47, 26.78], [3.21, -15.9, 26.38], [5.03, -17.77, 26.13], [-5.14, -7.54, 26.0], [-2.11, -3.21, 26.01], [-0.33, -7.98, 25.91], [-2.66, -6.91, 25.63], [2.45, -18.01, 25.28], [5.18, -15.01, 24.62], [0.12, -5.88, 24.22], [-2.25, -4.8, 23.98], [-4.5, -6.67, 23.76], [-1.44, -2.32, 23.85], [2.65, -15.26, 23.77], [4.42, -17.14, 23.56], [-1.59, -7.37, 23.05], [2.28, -18.17, 22.49], [-3.69, -8.34, 21.95], [6.28, -16.03, 21.97], [5.07, -18.66, 21.53], [-0.84, -1.49, 21.48], [2.95, -20.63, 21.77], [-1.55, -5.29, 21.41], [3.76, -16.39, 21.21], [0.71, -3.93, 32.93], [-2.26, -9.28, 32.71], [2.42, -6.77, 32.43], [0.23, -8.87, 32.56], [-2.87, -13.05, 32.67], [-0.87, -11.48, 32.16], [0.9, -13.44, 32.29], [-4.03, -10.81, 31.72], [-1.18, -14.42, 31.17], [-0.01, -3.2, 30.61], [1.76, -5.09, 30.46], [0.72, -7.87, 30.4], [-2.35, -12.23, 30.32], [-1.51, -9.77, 30.18], [3.27, -7.21, 29.97], [0.18, -12.54, 29.57], [-4.21, -10.97, 28.94], [-0.13, -14.85, 28.55], [-2.47, -13.78, 28.29], [1.35, -6.98, 28.18], [-1.71, -11.33, 28.16], [0.35, -9.78, 28.08], [1.15, -4.41, 27.82], [-2.87, -9.06, 27.42], [0.08, -12.69, 26.78], [-4.96, -10.12, 26.38], [-3.14, -11.99, 26.14], [2.0, -6.1, 26.01], [-1.09, -10.43, 26.02], [0.7, -15.2, 25.91], [-1.64, -14.12, 25.63], [0.4, -3.57, 25.28], [-2.99, -9.23, 24.61], [1.14, -13.09, 24.22], [-1.23, -12.01, 24.0], [2.64, -5.21, 23.79], [-0.42, -9.53, 23.87], [-5.52, -9.49, 23.75], [-3.75, -11.36, 23.58], [-0.57, -14.58, 23.07], [0.23, -3.75, 22.47], [3.46, -6.89, 22.01], [-1.86, -10.26, 21.99], [-3.06, -12.88, 21.57], [0.21, -8.72, 21.55], [0.94, -6.23, 21.77], [-0.51, -12.5, 21.47], [-4.38, -10.65, 21.23], [1.73, -11.15, 32.93], [4.89, -7.83, 32.71], [3.44, -13.99, 32.43], [1.25, -16.09, 32.56], [4.27, -11.6, 32.67], [6.27, -10.04, 32.16], [8.04, -12.0, 32.29], [3.12, -9.37, 31.72], [5.97, -12.98, 31.17], [1.01, -10.42, 30.61], [2.78, -12.31, 30.46], [1.74, -15.09, 30.4], [4.8, -10.79, 30.32], [5.63, -8.33, 30.18], [4.29, -14.43, 29.97], [7.33, -11.09, 29.57], [2.94, -9.52, 28.94], [7.02, -13.41, 28.55], [4.68, -12.33, 28.29], [2.37, -14.2, 28.18], [5.44, -9.89, 28.16], [1.37, -17.0, 28.08], [2.17, -11.63, 27.82], [4.28, -7.62, 27.42], [7.23, -11.25, 26.78], [2.19, -8.68, 26.38], [4.01, -10.55, 26.14], [3.02, -13.32, 26.0], [6.06, -8.99, 26.02], [7.84, -13.76, 25.9], [5.51, -12.69, 25.63], [1.42, -10.79, 25.29], [4.16, -7.79, 24.63], [2.16, -20.31, 24.23], [5.92, -10.57, 24.0], [3.66, -12.43, 23.79], [0.6, -16.75, 23.87], [1.63, -8.04, 23.77], [3.4, -9.91, 23.58], [6.58, -13.15, 23.05], [1.27, -10.96, 22.49], [4.47, -14.11, 22.01], [5.27, -8.81, 21.99], [4.06, -11.42, 21.56], [1.19, -15.91, 21.53], [1.96, -13.44, 21.77], [6.61, -11.05, 21.46], [2.77, -9.18, 21.22]], "largest_force_eV_per_A": 0.041}, "notes_on_the_results": {"warnings": ["The joined cell has rearranged, moving an atom of K in K by 3.2 Å, and another search could end elsewhere.", "In the joined cell, through much of the slab of K, some distances between neighbours have changed by about 0.3 Å beyond any strain, so it may no longer have the structure that is named."]}, "run_times": ["structure search with the learned potential PET-MAD and D3 (176 atoms): 569 s on 16 vCPUs (AMD EPYC).", "r²SCAN+rVV10 relaxation of a slab in our DFT code, 6 runs (144 to 176 atoms): 255 to 1,378 s each on 16 vCPUs (AMD EPYC, Intel Xeon).", "r²SCAN+rVV10 single point of a slab in our DFT code, 3 runs (176 atoms): 159 to 221 s each on 60 vCPUs (Intel Xeon).", "r²SCAN+rVV10 relaxation of a slab in our DFT code (32 atoms): 77 s on 16 vCPUs (AMD EPYC).", "r²SCAN+rVV10 single point of a slab in our DFT code (32 atoms): 65 s on 16 vCPUs (AMD EPYC).", "r²SCAN+rVV10 single point of a slab in our DFT code, 3 runs (144 atoms): 89 to 167 s each on 16 vCPUs (AMD EPYC, Intel Xeon)."]}